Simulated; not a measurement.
{"formula": "BeCN2", "space_group": "I-4m2", "property": "electronic permittivity and Born charges", "method": {"name": "HSE06 perturbation theory, with the ions held, on the structure from r²SCAN", "program": "dft", "known_error": "In our tests of HSE06 on 19 crystals without moments, the electronic permittivity was typically 2% from the measured one, and at worst 35% too low."}, "notes": ["The indices and the reflectance, at normal incidence, hold well below the gap and above the vibrations, and the polarisability is by Clausius and Mossotti's relation. A single permittivity is a mean over directions, and the single index and the reflectance follow from the mean electronic permittivity. The principal indices are listed lowest first, and the birefringence is their spread.", "Tensors have x along a and y in the plane of a and b, and a Born tensor is that of the atom at its site's listed position, with a row for each direction of the field.", "The structure's stability wasn't tested in HSE06.", "The remaining notes are on the crystal's structure and ground state.", "The gap in r²SCAN is typically 20 to 30% too narrow, by our tests."], "caution": "The crystal's structure or ground state is in some doubt; see the notes after the results.", "values": {"electronic_permittivity": 3.45, "refractive_index": 1.86, "principal_refractive_indices": [1.619, 1.619, 2.261], "birefringence": 0.643, "reflectance_below_the_gap": 0.09, "electronic_polarisability_Å3_per_formula_unit": 4.06, "electronic_permittivity_tensor": [[2.62, 0, 0], [0, 2.62, 0], [0, 0, 5.11]], "born_charges_e": [{"site": "Be", "mean": 2.18, "tensor": [[1.81, 0, 0], [0, 1.81, 0], [0, 0, 2.91]]}, {"site": "C", "mean": 1.6, "tensor": [[0.22, 0, 0], [0, 0.22, 0], [0, 0, 4.36]]}, {"site": "N", "mean": -1.89, "tensor": [[-0.74, 0, 0], [0, -1.29, 0], [0, 0, -3.64]]}]}, "structure": {"cell": {"a": 2.97, "c": 8.571}, "sites": [["Be", "2a", 0, 0, 0], ["C", "2c", 0, 0.5, 0.25], ["N", "4f", 0, 0.5, 0.1076]], "relaxed_in": "r²SCAN", "starting_structure": "a calculated one from the Alexandria database"}, "ground_state": {"method": "r²SCAN", "program": "dft", "energy_above_hull_meV_per_atom": 57, "magnetic_order": "none"}, "notes_on_the_results": {"notes": ["The remaining notes are on the crystal's structure and ground state.", "The crystal lies 57 meV per atom above another structure of this formula, one from our own calculations in space group Cmc2_1."]}, "run_times": {"this_property": ["HSE06 single point (4 atoms, 75 k-points): 4 s on 16 vCPUs (AMD EPYC).", "HSE06 DFPT permittivity and Born charges with their ground state (4 atoms, 75 k-points, further k-points of its own for the field's response): 12 s on 16 vCPUs (AMD EPYC).", "Together these used 4.3 vCPU-minutes."]}}